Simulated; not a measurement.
{"what": "The passage of one Zr atom through monolayer h-BN with a 21.8° tilt boundary of pentagons and heptagons, with N–N bonds.", "series": ["Metals through monolayer h-BN with a 21.8° tilt boundary of pentagons and heptagons, with N–N bonds (the metal changes)", "Zr through openings in monolayer h-BN (the opening changes)"], "method": "Plane-wave PAW DFT in our DFT code, with a smooth cutoff about 510 eV, Gaussian smearing of 0.01 eV, a dipole correction and a search for lower electronic states at each minimum and top. Structures, and every value that names no other method, are from r²SCAN+rVV10 on Γ alone, at its own lattice constant. The values of HSE06+rVV10, rev-vdW-DF2, RPBE are single points at those structures, and not their own minima or saddles. HSE06's rVV10 has our DFT code's own fitted damping. RPBE has no dispersion. The periodic cell is neutral, with one guest, and the sheet free-standing, with no substrate, metal film or field. Energies are static, with no zero-point or thermal terms, and with collinear spin and no spin–orbit coupling.", "search": "The learned potential PET-MAD-S 1.6 proposed the structures: it dropped the atom on up to ten spots of each face (or of one, where they're alike) and put it at 16 random places in the sheet, all within 2.3 Å of the defect's middle, and relaxed 11 ways through, of which 1 had its minima relaxed in DFT. The minima and tops given here were then relaxed in r²SCAN+rVV10, with every atom free and the cell fixed, the tops by a climbing elastic band. The atom was also dropped into the widest channel in r²SCAN+rVV10 itself. The path is the lowest over all those hops, which may be joined through copies by symmetry. Hops that looked far lower than the highest weren't climbed. No path was tried on which the atom stays behind in place of one of the sheet's, so a lower route may exist.", "lab_check": "The barriers are unchecked, as we found no measured one for a metal's passage through a known opening. Against related measurements, mostly on supported sheets or bulk crystals, r²SCAN+rVV10 missed two of our marks. Taking a top under the free atom's energy plus 0.3 eV as passable, it gave 4 of 5 reported outcomes (3 of them inferred with DFT's help), but not the only one that was blocked, Au at bilayer silica. For K on graphene it gave a binding 46% (0.46 eV) stronger, and a height just over 7% lower, than those on graphite, against marks of 25% and 7%. It met our marks on 6 bond lengths in graphene's holes (1.2% off on average; 4 are EXAFS fits of N-doped carbon powders) and on adatoms' sites and magnetism (5 of 6 right, but not Co's site).", "known_errors": "The search can miss a lower path or minimum. A second one, with other random starts and twice the effort, moved 5 of 58 random cases' barriers by over 0.1 eV: one down by 0.4 eV (53%), and four up by 8 to 14%. Another learned potential led DFT to a barrier over 0.1 eV lower in 2 of 27 (by 4 to 5%), and to such a deeper minimum in 1 of 28 (by 7% of its binding). Cells about twice as large moved 10 barriers by 0.05 eV on average (1.5% of their mean, but 45% of the smallest), and their binding energies by up to 7%, though the cases that depend most on the k-mesh weren't among them. In 4 cases VASP, on the same structures, differed by up to 0.02 eV in the barrier (at most 8%) and up to 0.13 eV in the binding energy (29% of that one).", "definitions": "A minimum counts if the guest has pulled none of the sheet's atoms from its place and lies within 3.1 Å of the defect's axis, or else only where no other was found. A landing is the lowest such one that an atom dropped from that side relaxed into, which can lie within the sheet, or at which the proposed paths stopped at over 0.5 Å from the middle on that side, if the way from there has the same top. A barrier is the path's top over that landing, so it leaves out the energy to get away again afterwards. The binding energy is the free atom's and the empty sheet's, less that of the deepest minimum that counts, which needn't lie on the path. A height is over the sheet's middle plane, as that lies about the atom. The solid metal is hcp Zr.", "empty_sheet": {"cell": "B48N48", "unstrained_lattice_constant_A": 2.499, "faces_are_alike": false, "widest_straight_channel_radius_to_the_nuclei_A": 1.58, "buckling_A": 2.12, "cell_moment_muB": {"r²SCAN+rVV10": 0.0, "HSE06+rVV10": 0.0, "rev-vdW-DF2": 0.0, "RPBE": 0.0}, "highest_filled_and_lowest_empty_level_from_the_upper_vacuum_eV": {"r²SCAN+rVV10": [-5.38, -2.06], "HSE06+rVV10": [-5.95, -1.81]}, "about": "The cell holds two opposed boundaries, 9.7 Å apart, and its sides were relaxed before the guest came. The second has the other element's like bonds, and the levels can be its."}, "free_atom_moment_muB": {"r²SCAN+rVV10": 4.0, "HSE06+rVV10": 4.0, "rev-vdW-DF2": 2.0, "RPBE": 2.0}, "outcome": "A trap lies on the path, out of which the atom has to climb about 3.6 eV in r²SCAN+rVV10, more than the barrier from above. On the way from below the atom meets a trap, out of which it has to climb about 3.7 eV in r²SCAN+rVV10, more than the barrier from that side. The highest hop stays outside the sheet, on one face, so the crossing itself is easier than the barrier. In r²SCAN+rVV10 the cell's moment is 4 μB at the upper landing and 2 at the top, so the barrier assumes that the spin changes freely on the way.", "energies": {"barrier_from_above_eV": {"r²SCAN+rVV10": 0.67, "HSE06+rVV10": 0.72, "rev-vdW-DF2": 0.4, "RPBE": 0.56}, "binding_energy_eV": {"r²SCAN+rVV10": 4.1, "HSE06+rVV10": 3.97, "rev-vdW-DF2": 4.62, "RPBE": 4.35}, "top_over_the_free_atom_eV": {"r²SCAN+rVV10": -0.42, "HSE06+rVV10": -0.45, "rev-vdW-DF2": -0.8, "RPBE": -0.03}, "top_over_the_deepest_minimum_eV": {"r²SCAN+rVV10": 3.68, "HSE06+rVV10": 3.52, "rev-vdW-DF2": 3.82, "RPBE": 4.32}, "deepest_minimum_over_the_solid_metal_eV": {"r²SCAN+rVV10": 1.85}, "top_over_the_solid_metal_eV": {"r²SCAN+rVV10": 5.54}, "deepest_minimum_over_an_adatom_on_the_perfect_sheet_eV": {"r²SCAN+rVV10": -3.09, "HSE06+rVV10": -2.86, "rev-vdW-DF2": -3.53, "RPBE": -3.89}, "top_over_an_adatom_on_the_perfect_sheet_eV": {"r²SCAN+rVV10": 0.59, "HSE06+rVV10": 0.66, "rev-vdW-DF2": 0.29, "RPBE": 0.43}}, "landing_from_above": {"height_A": 2.17, "nearest_neighbours_A": {"N": [2.54, 2.57, 2.63], "B": [2.6, 2.61, 2.62]}, "guest_hirshfeld_moment_muB": 3.09, "guest_bader_charge_e": 0.42, "largest_move_of_a_sheet_atom_A": 0.11, "cell_moment_muB": {"r²SCAN+rVV10": 4.0, "HSE06+rVV10": 4.0, "rev-vdW-DF2": 4.0, "RPBE": 4.0}, "highest_filled_and_lowest_empty_level_from_the_upper_vacuum_eV": {"r²SCAN+rVV10": [-3.14, -2.36], "HSE06+rVV10": [-3.4, -2.13]}}, "landing_from_below": {"height_A": -2.22, "nearest_neighbours_A": {"N": [2.47, 2.48], "B": [2.53, 2.69, 2.75]}, "guest_hirshfeld_moment_muB": 3.1, "guest_bader_charge_e": 0.44, "largest_move_of_a_sheet_atom_A": 0.08, "cell_moment_muB": {"r²SCAN+rVV10": 4.0, "HSE06+rVV10": 4.0, "rev-vdW-DF2": 4.0, "RPBE": 4.0}, "highest_filled_and_lowest_empty_level_from_the_upper_vacuum_eV": {"r²SCAN+rVV10": [-2.92, -2.05], "HSE06+rVV10": [-3.23, -1.82]}}, "deepest_minimum": {"height_A": 1.43, "nearest_neighbours_A": {"N": [1.98, 2.14, 2.15], "B": [2.3, 2.41]}, "guest_hirshfeld_moment_muB": 0.0, "guest_bader_charge_e": 1.99, "sheet_bonds_opened": ["N–N from 1.43 to 2.60 Å", "B–N from 1.48 to 2.76 Å"], "largest_move_of_a_sheet_atom_A": 3.15, "cell_moment_muB": {"r²SCAN+rVV10": 0.0, "HSE06+rVV10": 0.0, "rev-vdW-DF2": 0.0, "RPBE": 0.0}, "highest_filled_and_lowest_empty_level_from_the_upper_vacuum_eV": {"r²SCAN+rVV10": [-4.39, -2.6], "HSE06+rVV10": [-4.9, -2.56]}}, "top_of_the_path": {"height_A": 1.84, "nearest_neighbours_A": {"N": [2.13, 2.52, 2.57], "B": [2.42, 2.6, 2.7]}, "guest_hirshfeld_moment_muB": 1.8, "guest_bader_charge_e": 0.73, "largest_move_of_a_sheet_atom_A": 0.47, "cell_moment_muB": {"r²SCAN+rVV10": 2.0, "HSE06+rVV10": 2.0, "rev-vdW-DF2": 2.0, "RPBE": 2.0}, "highest_filled_and_lowest_empty_level_from_the_upper_vacuum_eV": {"r²SCAN+rVV10": [-3.41, -2.35], "HSE06+rVV10": [-3.64, -2.07]}, "energy_of_bending_the_sheet_alone_eV": 1.05}, "path": {"about": "From above to below, in r²SCAN+rVV10. Energies count from the landing from above, and the images' include the smearing's entropy.", "steps": [{"minimum_eV": 0.0, "height_A": 2.17, "nearest_neighbours_A": {"N": [2.54, 2.57, 2.63], "B": [2.6, 2.61, 2.62]}}, {"hop": "climbed", "top_eV": 0.46, "images_height_A": [2.17, 2.42, 2.31, 1.94, 1.83], "images_eV": [0.0, 0.18, 0.07, 0.46, 0.39], "images_cell_moment_muB": [4.0, 4.0, 4.0, 4.0, 2.0], "its_dips_relaxed": [{"minimum_eV": 0.07, "height_A": 2.29, "nearest_neighbours_A": {"B": [2.51], "N": [2.56, 2.56]}}]}, {"minimum_eV": 0.39, "height_A": 1.83, "nearest_neighbours_A": {"N": [2.38, 2.38, 2.59, 2.59], "B": [2.44, 2.44, 2.66]}}, {"hop": "climbed", "top_eV": 0.67, "images_height_A": [1.83, 1.84, 1.64, 1.78, 1.82, 1.76], "images_eV": [0.39, 0.67, -1.7, -1.85, -2.21, -2.79], "images_cell_moment_muB": [2.0, 2.0, 2.0, 2.0, 2.0, 2.0]}, {"minimum_eV": -2.79, "height_A": 1.76, "nearest_neighbours_A": {"N": [2.02, 2.02, 2.64, 2.64], "B": [2.43, 2.66, 2.67]}}, {"hop": "not climbed, as it looked far lower than the highest"}, {"minimum_eV": -3.01, "height_A": 1.43, "nearest_neighbours_A": {"N": [1.98, 2.14, 2.15], "B": [2.3, 2.41]}}, {"hop": "climbed", "top_eV": -0.91, "images_height_A": [1.43, 1.84, 1.5, 1.51, 1.39, 1.17, 1.07, -0.36, -1.44], "images_eV": [-3.01, -2.45, -2.52, -2.07, -1.71, -1.67, -1.57, -0.91, -3.01], "images_cell_moment_muB": [0, 0, 0, 0, 0, 0, 0, 0, 0], "its_dips_relaxed": [{"minimum_eV": -3.01, "height_A": 1.44, "nearest_neighbours_A": {"N": [1.98, 2.14, 2.15], "B": [2.3, 2.41]}}]}, {"minimum_eV": -3.01, "height_A": -1.44, "nearest_neighbours_A": {"N": [1.98, 2.14, 2.15], "B": [2.3, 2.41]}}, {"hop": "not climbed, as it looked far lower than the highest"}, {"minimum_eV": -2.79, "height_A": -1.76, "nearest_neighbours_A": {"N": [2.02, 2.02, 2.64, 2.64], "B": [2.43, 2.66, 2.67]}}, {"hop": "climbed", "top_eV": 0.54, "images_height_A": [-1.76, -1.76, -1.72, -1.98, -1.96], "images_eV": [-2.79, -2.77, -2.3, 0.54, 0.09], "images_cell_moment_muB": [2.0, 2.0, 2.0, 2.0, 2.0]}, {"minimum_eV": 0.09, "height_A": -1.96, "nearest_neighbours_A": {"B": [2.33, 2.69, 2.78], "N": [2.34, 2.35]}}, {"hop": "climbed", "top_eV": 0.15, "images_height_A": [-1.96, -2.14, -2.36, -2.31, -2.22], "images_eV": [0.09, 0.09, 0.15, 0.02, -0.04], "images_cell_moment_muB": [2.0, 2.0, 4.0, 4.0, 4.0]}, {"minimum_eV": -0.04, "height_A": -2.22, "nearest_neighbours_A": {"N": [2.47, 2.48], "B": [2.53, 2.69, 2.75]}}], "crosses_this_far_from_the_axis_A": 0.2}, "structures": {"about": "Cartesian positions in Å, from r²SCAN+rVV10, of the guest and of 24 of the sheet's atoms about its way.", "cell": [[13.253, 0.0, 0.0], [0.0, 19.338, 0.0], [0.0, 0.0, 14.0]], "empty": ["N -3.33 2.40 -0.68", "B -2.83 1.11 -0.91", "N -1.46 0.71 -0.86", "N 0.97 1.36 -0.62", "B -0.44 1.68 -0.63", "B -0.01 4.13 -0.19", "N -0.94 3.06 -0.43", "B -2.35 3.40 -0.40", "N 1.41 3.86 -0.24", "B 1.88 2.52 -0.53", "B 3.79 -1.11 -0.91", "B -2.35 -3.40 -0.40", "N 3.30 2.40 -0.68", "N -0.94 -3.06 -0.43", "N 2.93 0.00 -1.04", "B 3.79 1.11 -0.91", "N -1.46 -0.71 -0.86", "B -0.44 -1.68 -0.63", "N 0.97 -1.36 -0.62", "B 1.54 0.00 -0.78", "B 1.88 -2.52 -0.53", "N -3.33 -2.40 -0.68", "B -2.83 -1.11 -0.91", "N -3.70 0.00 -1.04"], "landing_from_above": ["Zr 0.52 2.33 1.65", "N -3.32 2.39 -0.69", "B -2.84 1.10 -0.98", "N -1.47 0.70 -0.97", "N 0.97 1.36 -0.65", "B -0.46 1.66 -0.65", "B -0.01 4.14 -0.17", "N -0.94 3.05 -0.42", "B -2.36 3.40 -0.39", "N 1.41 3.85 -0.23", "B 1.90 2.52 -0.56", "B 3.80 -1.11 -0.90", "B -2.35 -3.40 -0.40", "N 3.32 2.41 -0.77", "N -0.94 -3.06 -0.44", "N 2.93 0.00 -1.06", "B 3.80 1.11 -0.97", "N -1.47 -0.72 -0.94", "B -0.45 -1.68 -0.66", "N 0.96 -1.36 -0.63", "B 1.54 -0.02 -0.79", "B 1.87 -2.52 -0.51", "N -3.33 -2.40 -0.69", "B -2.84 -1.11 -0.96", "N -3.70 -0.01 -1.09"], "landing_from_below": ["Zr 1.92 1.31 -2.95", "N -3.32 2.40 -0.70", "B -2.83 1.11 -0.92", "N -1.46 0.71 -0.88", "N 0.97 1.36 -0.66", "B -0.45 1.69 -0.68", "B -0.01 4.14 -0.19", "N -0.94 3.07 -0.46", "B -2.35 3.41 -0.42", "N 1.40 3.87 -0.23", "B 1.87 2.55 -0.57", "B 3.80 -1.12 -0.96", "B -2.35 -3.41 -0.38", "N 3.31 2.40 -0.71", "N -0.94 -3.06 -0.42", "N 2.93 0.00 -1.11", "B 3.81 1.11 -0.96", "N -1.46 -0.72 -0.86", "B -0.45 -1.69 -0.63", "N 0.96 -1.38 -0.62", "B 1.51 -0.03 -0.84", "B 1.87 -2.53 -0.53", "N -3.33 -2.39 -0.66", "B -2.83 -1.11 -0.90", "N -3.70 0.00 -1.04"], "deepest_minimum": ["Zr -0.10 -0.21 2.80", "N -3.25 2.39 0.68", "B -2.70 1.18 1.28", "N -1.30 1.16 1.68", "N 1.02 1.75 0.88", "B -0.42 2.05 1.00", "B 0.03 4.25 -0.05", "N -0.91 3.26 0.39", "B -2.33 3.47 0.31", "N 1.45 3.99 -0.04", "B 1.94 2.73 0.39", "B 3.69 -1.09 1.16", "B -2.43 -3.53 0.67", "N 3.34 2.44 0.38", "N -1.03 -3.42 1.00", "N 2.86 0.09 1.09", "B 3.78 1.14 0.71", "N -1.60 -1.37 2.22", "B -0.60 -2.36 1.83", "N 0.78 -2.07 2.17", "B 1.49 0.45 1.28", "B 1.79 -2.82 1.44", "N -3.36 -2.44 0.91", "B -2.85 -1.25 1.53", "N -3.57 0.01 1.34"], "top_of_the_path": ["Zr -0.28 0.28 1.11", "N -3.33 2.43 -0.93", "B -2.83 1.13 -0.99", "N -1.44 0.78 -1.13", "N 0.96 1.37 -0.79", "B -0.46 1.78 -0.79", "B -0.01 4.20 -0.39", "N -0.95 3.16 -0.70", "B -2.36 3.47 -0.68", "N 1.40 3.88 -0.38", "B 1.88 2.54 -0.65", "B 3.80 -1.12 -0.88", "B -2.35 -3.42 -0.21", "N 3.30 2.39 -0.75", "N -0.94 -3.13 -0.39", "N 2.95 -0.02 -1.05", "B 3.80 1.09 -0.92", "N -1.42 -0.71 -0.40", "B -0.43 -1.77 -0.49", "N 0.95 -1.38 -0.68", "B 1.54 -0.01 -0.86", "B 1.88 -2.55 -0.55", "N -3.31 -2.35 -0.26", "B -2.83 -1.06 -0.45", "N -3.67 0.01 -0.76"]}, "run_times": ["relaxation with r²SCAN+rVV10 in our DFT code (2 atoms): 4 s on 8 vCPUs (AMD EPYC).", "starting structures, relaxed by the learned potential PET-MAD-S 1.6 (96 atoms): 104 s on 4 vCPUs (AMD EPYC).", "relaxation with r²SCAN+rVV10 in our DFT code (96 atoms): 42 s on 16 vCPUs (AMD EPYC).", "r²SCAN+rVV10 relaxations in our DFT code, with searches for lower electronic states, 19 runs (96 to 97 atoms): 32 to 1,026 s each on 16 vCPUs (AMD EPYC, Intel Xeon).", "a search for resting places and paths, by the learned potential PET-MAD-S 1.6 (97 atoms): 3,275 s on 8 vCPUs (AMD EPYC).", "r²SCAN+rVV10 climbing elastic band in our DFT code, with a search for lower electronic states at its top, 5 runs (97 atoms): 992 to 6,689 s each on 16 vCPUs (AMD EPYC, Intel Xeon).", "single points in our DFT code, with searches for lower electronic states, by r²SCAN+rVV10, rev-vdW-DF2, RPBE, 6 runs (1 to 97 atoms): 68 to 531 s each on 16 vCPUs (AMD EPYC, AMD EPYC 9755).", "HSE06+rVV10 single point in our DFT code, started from r²SCAN+rVV10's, with searches for lower electronic states, 4 runs (97 atoms): 33 to 40 s each on one H100.", "single points in our DFT code, with searches for lower electronic states, by r²SCAN+rVV10 (96 atoms): 45 s on 16 vCPUs (AMD EPYC 9755).", "HSE06+rVV10 single point in our DFT code, started from r²SCAN+rVV10's, with searches for lower electronic states, 2 runs (1 to 96 atoms): 18 to 25 s each on one H200.", "r²SCAN+rVV10 single points of the free atom in our DFT code, from 2 starts of its spin, with searches for lower electronic states (1 atoms): 140 s on 8 vCPUs (AMD EPYC).", "rev-vdW-DF2 single points of the free atom in our DFT code, from 2 starts of its spin, with searches for lower electronic states (1 atoms): 121 s on 8 vCPUs (AMD EPYC).", "RPBE single points of the free atom in our DFT code, from 2 starts of its spin, with searches for lower electronic states (1 atoms): 100 s on 8 vCPUs (AMD EPYC).", "HSE06+rVV10 single points of the free atom in our DFT code, from 2 starts of its spin, with searches for lower electronic states (1 atoms): 246 s on 8 vCPUs (AMD EPYC).", "r²SCAN+rVV10 relaxation of the solid metal in our DFT code (2 atoms): 12 s on 8 vCPUs (AMD EPYC)."]}